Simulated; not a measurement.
{"step": "Zn(C2H5)F* → ZnF* + C2H5*", "face": "Ru(0001)", "about": "Part of a network of reactions for the thermal atomic layer deposition of Ru on itself. The slab was cut from the crystal at rev-vdW-DF2's lattice (a = 2.711, c = 4.276 Å), and is 6.4 Å thick, with its lowest 50% of atoms held. In rev-vdW-DF2's tests of this slab with Cl, CO and an adatom, a finer k-mesh than the energies' moved an energy of adsorption by up to 0.01 eV (0.5%), a wider cell (where the site was the same) by 0.01 eV (0.6%), and more held layers by 0.07 eV (3.3%), where the percentages are of those energies' mean size.", "method": "Plane-wave PAW DFT in our DFT code. rev-vdW-DF2 made the structures and vibrations, from starts that learned potentials proposed, and r²SCAN+rVV10, optB88-vdW and RPBE are single points on those structures. optB88-vdW is close kin to rev-vdW-DF2, so their agreement shows little, and RPBE has no dispersion, so it binds large fragments too weakly. A star marks what is adsorbed. Each fragment is alone in its cell on a clean face, where a film that grows is crowded and rough. Energies are electronic, with no zero-point energy unless they say so. The slab is Ru64, with its lowest 32 atoms held, in a cell of 1.02 nm² by 25 Å, with a dipole correction. Its k-mesh is 2×2 shifted for structures and 3×3 shifted for energies, which are extrapolated from a Gaussian smearing of 0.2 eV. Each energy had a search for lower electronic states. rev-vdW-DF2's also tested for a magnet, and the other methods have spin only where it found one. Wavenumbers are with the slab held still, so by the reduced mass the stretch of a bond to one of its atoms is too low, by up to about half where that atom is much the lighter. Reactants and products are each at their lowest found, and apart, from runs that aren't among those timed here. Free molecules and solids were relaxed in rev-vdW-DF2 too, in cells and meshes of their own, and each method has one cutoff for them and the slab. Atoms count as bonded within 1.22 times the sum of their covalent radii plus 0.1 Å, and hollows of different stacking aren't told apart.", "search": "The learned potential PET-MAD began 18 scans and 40 guesses with the bonds half made, and refined the lowest, which it also tried at 24 other places. Another learned potential climbed from 32 copies of the lowest tops. DFT tried 4 of the lowest paths, and a lower one may exist. Moves between sites and conformers are taken to be faster than the step. One calculator jumped between all these structures, which is the likely cause of any warning on its trajectory's energy.", "known_errors": ["Against 15 barriers of small molecules on Ru, Rh, Ir and NiAl, derived from measurements (three are those of functionals that match molecular beams, one of them RPBE), the mean absolute error was 0.41 eV (46% of the mean size) in rev-vdW-DF2, 0.50 (55%) in r²SCAN+rVV10, 0.35 (39%) in optB88-vdW and 0.16 (18%) in RPBE. On average rev-vdW-DF2 put the 7 from the gas 0.56 eV (77%) too low, the 5 splittings on the surface 0.29 eV (31%) too low and the 3 recombinations 0.28 eV (22%) too high. In rev-vdW-DF2, 29 differences between them of over 0.2 eV (0.87 on average) were 58% off, and 86% had the right sign. So rev-vdW-DF2 missed our pass mark (0.2 eV and 25%, with differences under 50% off and 85% right in sign). RPBE met it. Trends between faces are barely tested. No measured case had a halogen, a precursor or a large ligand, or was on Mo or a silicide.", "In all 26 whole reactions that were checked against tabulated enthalpies (of metal halides, carbonyls and RuO₄), all four methods put the way from the gaseous precursor to the film too far uphill, by a mean 1.6 to 1.9 eV a molecule (47% to 57% of the mean size). Their spread doesn't show this error, and how it's shared among the steps is unknown.", "A random 162 steps were searched again on PET-MAD alone, about three times as hard and from another seed. In rev-vdW-DF2 its top was over 0.1 eV lower (about 14% of a typical barrier) in 24, and that much higher in 11. Only 10 of the lower ones were converged saddles that lead to the products, and those were at most 0.5 eV lower.", "As a test of the program alone, VASP made r²SCAN+rVV10 single points on the same structures for 1099 steps of smaller fragments without spin. Its barriers differed from our DFT code's by a mean 0.004 eV (0.6% of their mean size), and by at most 0.03."], "outcome": "The top is a saddle that was converged on DFT's forces, with a negative curvature along its mode. DFT relaxations from its two sides gave the structures before and after it. Those could stop at 0.05 eV/Å, so either may be a shelf and no true minimum. The saddle's mode hardly changes the reacting Zn–C distance, so it's mainly another motion, such as a turn, a slide or an approach to the slab.", "top_above_the_reactants_eV": {"r²SCAN+rVV10": 0.13, "optB88-vdW": 0.23, "RPBE": 0.39}, "top_above_the_free_molecule_eV": {"r²SCAN+rVV10": -1.74, "optB88-vdW": -1.3, "RPBE": -0.1, "signs": "agree"}, "reaction_energy_eV": {"rev-vdW-DF2": -0.6, "r²SCAN+rVV10": -0.57, "optB88-vdW": -0.45, "RPBE": -0.5, "range": "0.15 eV, 28% of their mean size (0.15 eV without RPBE)", "signs": "agree"}, "rates": {"about": "By transition-state theory, at kT/h over the highest in free energy of the top and the two sides, with no tunnelling, diffusion or count of equivalent paths. Where two fragments meet, a constant is per site, and is to be multiplied by both coverages. The adsorbate's atoms vibrate harmonically on a rigid slab, with imaginary modes and those under 50 cm⁻¹ raised to that, which understates the entropy of what is loosely bound.", "°C": [200, 300, 400], "forward": {"rev-vdW-DF2_zero_point_change_to_the_top_eV": -0.03, "rev-vdW-DF2_prefactor_over_the_top_at_300_°C_per_s": "1.5e+12", "log10_rate_constant_per_s": {"rev-vdW-DF2": [10.4, 10.7, 10.9], "r²SCAN+rVV10": [11.1, 11.3, 11.5], "optB88-vdW": [10.1, 10.4, 10.7], "RPBE": [8.4, 9.0, 9.5], "range": [2.7, 2.3, 2.0], "range_without_RPBE": [1.0, 0.9, 0.8]}}, "backward": {"rev-vdW-DF2_zero_point_change_to_the_top_eV": 0.01, "rev-vdW-DF2_prefactor_over_the_top_at_300_°C_per_s": "2.5e+12", "log10_rate_constant_per_s": {"rev-vdW-DF2": [3.8, 5.3, 6.4], "r²SCAN+rVV10": [4.9, 6.2, 7.2], "optB88-vdW": [5.1, 6.4, 7.3], "RPBE": [2.8, 4.5, 5.7], "range": [2.3, 1.9, 1.6], "range_without_RPBE": [1.3, 1.1, 0.9]}}, "from_the_gas": {"about": "Of an ideal gas that is trapped at every collision, and then either leaves or takes this step, on 15 sites a nm².", "collisions_per_site_and_s_at_10_Pa": [7600.0, 6900.0, 6400.0], "log10_chance_per_collision": {"rev-vdW-DF2": [0.0, 0.0, 0.0], "r²SCAN+rVV10": [0.0, 0.0, 0.0], "optB88-vdW": [0.0, 0.0, 0.0], "RPBE": [-2.9, -3.0, -3.1], "range": [2.9, 3.0, 3.1], "range_without_RPBE": [0.0, 0.0, 0.0]}}}, "in_rev-vdW-DF2": {"apart": {"Zn(C2H5)F*": "Zn to 3 Ru; F to 1 Ru", "ZnF*": "Zn to 3 Ru", "C2H5*": "C to 3 Ru; H to 1 Ru (×2)"}, "along_the_path": {"before": {"eV_against_the_top_on_the_structures_mesh": -0.21, "parting_Zn1–C2_Å": 1.98, "bonded": "Zn to 3 Ru; F to 1 Ru"}, "top": {"eV_against_the_top_on_the_structures_mesh": 0.0, "parting_Zn1–C2_Å": 2.06, "bonded": "Zn to 3 Ru; F to 1 Ru"}, "after": {"eV_against_the_top_on_the_structures_mesh": -0.52, "parting_Zn1–C2_Å": 3.2, "bonded": "Zn to 3 Ru; C to 2 Ru; H to 1 Ru; F to 1 Ru"}}, "at_the_top": {"bonds_to_the_slab_Å": {"Zn1–Ru(s)": [2.53, 2.54, 2.85], "F9–Ru(s)": [2.12]}, "own_bonds_Å": {"Zn1–C2": 2.06, "C2–H3": 1.1, "C2–H4": 1.11, "C2–C5": 1.52, "C5–H6": 1.11, "C5–H7": 1.1, "C5–H8": 1.1, "Zn1–F9": 2.04}, "bader_charge_e": -0.29, "bader_charges_e": {"Zn1": 0.65, "C2": -0.29, "H3": 0.01, "H4": 0.02, "C5": 0.04, "H6": -0.03, "H7": 0.0, "H8": 0.01, "F9": -0.69}, "work_function_eV": {"clean": 5.3, "with_it": 4.83}, "d_band_centre_of_the_bonded_atoms_when_clean_eV": -1.46, "largest_move_of_a_slab_atom_Å": 0.08, "wavenumbers_cm-1": "81i 50 56 71 95 98 143 182 227 246 357 397 456 846 909 1005 1077 1168 1348 1370 1380 1419 2770 2880 2917 2932 2991", "structure_Å": "Zn1 0.00 0.00 2.07; C2 -0.45 1.85 2.85; H3 -1.30 2.39 2.41; H4 -0.88 1.33 3.74; C5 0.70 2.77 3.22; H6 1.04 3.37 2.35; H7 1.59 2.23 3.59; H8 0.39 3.50 4.00; F9 -1.72 -1.09 2.16; Ru(s) -1.74 -0.99 0.04; Ru(s) -0.37 1.46 0.03; Ru(s) 1.07 -1.01 -0.01"}}, "notes": ["No barrier was sought between the gas and its adsorbed state."], "run_times": ["a search for a fragment's poses with the learned potential PET-MAD (73 atoms): 368 s on 16 vCPUs (Intel Xeon).", "a search for a step's saddles with the learned potential PET-MAD (73 atoms): 756 s on 16 vCPUs (AMD EPYC).", "rev-vdW-DF2 search for a saddle and its ends in our DFT code, with the learned potential PET-MAD choosing the steps, 2 runs (73 atoms): 713 to 1,482 s each on 16 vCPUs (Intel Xeon).", "rev-vdW-DF2 relaxation of a slab in our DFT code (64 atoms): 29 s on 16 vCPUs (AMD EPYC).", "rev-vdW-DF2 single point on a slab in our DFT code, with a search for lower electronic states, 3 runs (64 to 73 atoms): 18 to 1,037 s each on 16 vCPUs (AMD EPYC, Intel Xeon).", "r²SCAN+rVV10 single point on a slab in our DFT code, with a search for lower electronic states, 2 runs (64 to 73 atoms): 115 to 223 s each on 16 vCPUs (AMD EPYC).", "optB88-vdW single point on a slab in our DFT code, with a search for lower electronic states, 2 runs (64 to 73 atoms): 35 to 87 s each on 16 vCPUs (AMD EPYC, Intel Xeon).", "RPBE single point on a slab in our DFT code, with a search for lower electronic states, 2 runs (64 to 73 atoms): 31 to 57 s each on 16 vCPUs (AMD EPYC, Intel Xeon).", "searches for saddles and their ends with a learned potential, and not DFT (73 atoms): 29 s on one shared H100.", "rev-vdW-DF2 force constants of an adsorbate by finite differences in our DFT code, 2 runs (73 atoms): 451 to 577 s each on 16 vCPUs (Intel Xeon)."]}